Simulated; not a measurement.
{"formula": "V6Ni16Si7", "space_group": "Fm-3m", "property": "Bader charges", "method": {"name": "r²SCAN, with Bader's analysis of the density", "program": "our DFT code", "known_error": "In our tests on over 100 crystals, our DFT code's and VASP's mean charges of an element differed by 0.01 e in the median, and by about 0.3 e at most, in perchlorates, where our DFT code's match a calculation with all the electrons."}, "notes": ["Sites are numbered by element in the order of the structure's list, and are given only where an element's atoms differ by 0.05 e or more.", "A Bader charge is not an oxidation state: in a salt it's usually smaller, and in an alloy it also counts how the atoms share the space.", "Our own script averages the atoms' charges, and gives any maximum of the density on a bond between two like atoms of a non-metal or metalloid to those atoms.", "Electrons between the atoms, as in an electride, count as an atom's unless the density has a maximum there.", "The remaining notes are on the crystal's structure and ground state.", "r²SCAN can give a metal moments that are too large, or that the real one lacks, and can choose the wrong order."], "caution": "The crystal's structure or ground state is in some doubt; see the notes after the results.", "values": {"mean_charges_e": {"V": 1.08, "Ni": -0.59, "Si": 0.42}, "charges_of_unlike_sites_e": {"Ni1": -0.39, "Ni2": -0.78, "Si1": 0.78, "Si2": 0.36}, "mean_basin_volumes_Å3": {"V": 11.3, "Ni": 11.9, "Si": 10.6}}, "structure": {"cell": {"a": 10.997}, "sites": [["V", "24e", 0.303, 0, 0], ["Ni", "32f", 0.117, 0.117, 0.117], ["Ni", "32f", 0.3324, 0.3324, 0.3324], ["Si", "4a", 0, 0, 0], ["Si", "24d", 0, 0.25, 0.25]], "relaxed_in": "r²SCAN", "starting_structure": "a calculated one from the Materials Project"}, "ground_state": {"method": "r²SCAN", "program": "our DFT code", "energy_above_hull_meV_per_atom": 0, "magnetic_order": "ferrimagnetic"}, "notes_on_the_results": {"notes": ["The remaining notes are on the crystal's structure and ground state.", "A non-collinear magnetic order, of which none was calculated, is likely to be lower.", "In its magnetic order, a distortion shifts atoms by up to 0.02 Å, which is averaged out in the structure that is given."]}, "run_times": {"this_property": ["Our DFT code, r²SCAN single point with Bader charges (29 atoms, 7×7×7 k-mesh, spin-polarised): 1.9 min on 16 vCPUs (AMD EPYC)."]}}